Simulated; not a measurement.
{"formula": "Cu6Zn3Ga", "space_group": "P2_1/m", "property": "plasma frequency and Fermi velocity", "method": {"name": "r²SCAN", "program": "The DFT code and BoltzTraP2 26.3.1", "known_error": "In our tests on 28 metals, its plasma frequencies missed the measured ones by 13% in the median and were mostly too high, most of all in the magnets Fe and FeSn, at 1.7 and 2.6 times the measured."}, "notes": ["BoltzTraP2 interpolated the bands from 12996 irreducible k-points. The sums over the Fermi surface are at 300 K, without spin–orbit coupling. The plasma frequency is Drude's, unscreened. All electrons are taken to have one mean free path λ, which isn't calculated. Correlations that make electrons heavier are left out."], "values": {"plasma_frequency_eV": 8.2, "rms_fermi_velocity_1e5_m_per_s": 11.1, "resistivity_times_mean_free_path_1e-16_ohm_m2": 8.41, "lowest_plasma_frequency_eV": 7.92, "highest_plasma_frequency_eV": 8.35, "resistivity_times_mean_free_path_along_best_axis_1e-16_ohm_m2": 8.06, "resistivity_times_mean_free_path_along_worst_axis_1e-16_ohm_m2": 8.9}, "structure": {"cell": {"a": 7.932, "b": 3.766, "c": 8.289, "beta": 93.68}, "sites": [["Cu", "2e", 0.0519, 0.25, 0.4008], ["Cu", "2e", 0.2515, 0.25, 0.0004], ["Cu", "2e", 0.3492, 0.25, 0.3022], ["Cu", "2e", 0.4491, 0.25, 0.5978], ["Cu", "2e", 0.6495, 0.25, 0.1982], ["Cu", "2e", 0.8503, 0.25, 0.7991], ["Zn", "2e", 0.1491, 0.25, 0.6993], ["Zn", "2e", 0.7472, 0.25, 0.5024], ["Zn", "2e", 0.9527, 0.25, 0.1016], ["Ga", "2e", 0.5542, 0.25, 0.8891]], "relaxed_in": "r²SCAN", "starting_structure": "a calculated one from the Alexandria database"}, "ground_state": {"method": "r²SCAN", "program": "dft", "energy_above_hull_meV_per_atom": 17, "magnetic_order": "none"}, "notes_on_the_results": {"notes": ["The plasma frequency is 8.35 eV along b, 8.34 at 2° from the normal to the bc plane and 7.92 at 2° from c, with a root mean square of 8.20. On their own k-mesh, these sums have 0.26 states per eV and atom at the Fermi level.", "The resistivity times λ is 8.06 × 10⁻¹⁶ Ω m² along b, 8.33 at 5° from a and 8.90 at 5° from the normal to the ab plane, with a harmonic mean of 8.41."]}, "run_times": {"this_property": ["r²SCAN single point with band energies, 43 runs (20 atoms, 192 k-points): from 23 s (bands at 88 k-points) to 2.2 min (bands at 548 k-points) on 16 vCPUs (Intel Xeon), summing to 54 min.", "BoltzTraP2, band interpolation and Boltzmann transport, 4 runs (20 atoms): from 12 s (8 bands, 88 irreducible k-points) to 21 s (10 bands, 1,644 irreducible k-points) on 4 vCPUs (AMD EPYC), summing to 64 s.", "BoltzTraP2, band interpolation and Boltzmann transport, 2 runs (20 atoms, 10 bands): 55 s (4,572 irreducible k-points) and 7.6 min (12,996 irreducible k-points) on 32 vCPUs.", "Together these used 19 vCPU-hours."]}}